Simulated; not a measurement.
{"formula": "BaNi9As5", "space_group": "P6_3/mmc", "property": "dilute substitutional solute", "of": {"solute": "Al"}, "method": {"name": "r²SCAN supercell, relaxed in a fixed cell and corrected for its strain", "program": "dft", "known_error": "In pure non-magnetic metals, plain r²SCAN missed 22 measured heats of solution by 0.13 eV on average and up to 0.5, 32 changes of volume by 0.6 Å³ and up to 3.8, with transition metals' the worst, and 18 bindings with a vacancy by 0.07 eV and up to 0.2, and all three heats at saturation were 0.3 to 0.7 eV too high; no compound was checked."}, "notes": ["One atom of Al took the place of one of As or Ni or Ba in a supercell of 90 atoms that repeats every 11.2 Å, and the atoms were relaxed in the fixed cell. Each of five unlike sites was calculated.", "An element's sites are numbered in the order in which the structure lists them."], "caution": "Some of these results are doubtful; see the notes after them.", "values": {"replaces": "As", "site": ["As", "4f", "1/3", "2/3", 0.0603], "heat_of_solution_from_its_element_eV": -0.93, "chemical_potential_of_the_replaced_atom_for_that_heat_from_its_element_eV": -1.15, "heat_of_solution_at_saturation_eV": 0.64, "change_of_volume_Å3_per_solute_atom": 1.5}, "structure": {"cell": {"a": 6.7, "c": 11.204}, "sites": [["Ba", "2a", 0, 0, 0], ["Ni", "6h", 0.2089, 0.4178, 0.25], ["Ni", "12k", 0.4645, 0.929, 0.6069], ["As", "4f", "1/3", "2/3", 0.0603], ["As", "6h", 0.8272, 0.6544, 0.25]], "relaxed_in": "r²SCAN", "starting_structure": "a calculated one from the Materials Project"}, "ground_state": {"method": "r²SCAN", "program": "dft", "energy_above_hull_meV_per_atom": 0, "magnetic_order": "none"}, "notes_on_the_results": {"notes": ["Its heat of solution on As1 is −0.93 eV, counted from fcc Al (space group Fm-3m), so dissolving it gives off heat. That is for the growth of the host that favours the solute most, with a chemical potential, counted from the element at 0 K, of −1.15 eV for As, in equilibrium with elemental Ni and solid Ba₅As₄ (structure by analogy). The heat would be −0.69 eV on As2, −0.36 eV on Ni2, 0.05 eV on Ni1 and 0.88 eV on Ba, in the growth that favours each. So those differences needn't be site preferences. The Al prefers the site of As1 to that of Ni2 by 0.98 eV where the host is grown poorest in As, the site of Ni2 to that of As1 by 0.36 eV where it is poorest in Ni, and the site of As1 to that of Ni2 by 0.50 eV where it is poorest in Ba. At saturation the heat on As1 is 0.64 eV, with chemical potentials, counted from the elements at 0 K, of −1.24 eV for Al and −0.82 eV for As, in equilibrium with solid Ni₂Al (structure by analogy), solid Ni₃Al from the Materials Project and solid BaNi₂As₂ from the Materials Project. That heat depends on how stable solid Ni₂Al really is, for which only a predicted structure was used. The higher the heat at saturation, the less dissolves.", "With the Al on As1, relaxing moves the nearest atoms: 9 Ni by between 0.03 Å inwards and 0.07 Å outwards. The Al ends 0.04 Å off the site, and as nearest neighbours has 9 Ni at 2.44 to 2.51 Å. By the cell's stress and the host's bulk modulus, each atom of Al would swell the crystal by 1.5 Å³, or 10% of a mean atom's volume. This state has no moments, and no run started with one on the solute.", "On As2 the Al would change the volume by +0.2 Å³, and has 6 Ni at 2.30 to 2.37 Å. On Ni2 it would change the volume by +4.6 Å³, and has 5 Ni at 2.42 to 2.55 Å and 4 As at 2.50 to 2.59 Å. On Ni1 it would change the volume by +6.4 Å³, and has 6 Ni at 2.40 to 2.54 Å and 4 As at 2.41 to 2.62 Å. On Ba it would change the volume by +0.2 Å³, ends 1.58 Å off the site, and has 5 Ni at 2.43 to 2.62 Å and 1 As at 2.57 Å.", "No site between the atoms was calculated. Each cell was relaxed again after the Al had been pushed 0.3 Å off its place, so that no symmetry could hold it. That lowered the cell's energy by 0.72 eV for the lone Al on Ba, and the results above are for that form. A lower form may still have been missed. Zero-point motion and the entropy of vibrations are left out."]}, "run_times": {"this_property": ["Choice of a supercell: 1 s on 16 vCPUs (Intel Xeon).", "r²SCAN single point, 15 runs: from 36 s (30 atoms, 375 k-points) to 18 min (90 atoms, 5×5×5 k-mesh) on 16 vCPUs, summing to 96 min.", "r²SCAN relaxation in a fixed cell, 16 runs (90 atoms, 3×3×3 k-mesh): from 89 s (4 steps) to 12 min (10 steps) on 16 vCPUs, summing to 81 min.", "Together these used 47 vCPU-hours.", "Its runs, timed or not, include those on the perfect crystal, but not any shared ones behind its elements' energies and its competing phases."]}}